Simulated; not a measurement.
{"formula": "CeMg2", "space_group": "Fd-3m", "property": "Bader charges", "method": {"name": "r²SCAN, with Bader's analysis of the density", "program": "our DFT code", "known_error": "In our tests on over 100 crystals, our DFT code's and VASP's mean charges of an element differed by 0.01 e in the median, and by about 0.3 e at most, in perchlorates, where our DFT code's match a calculation with all the electrons."}, "notes": ["A Bader charge is not an oxidation state: in a salt it's usually smaller, and in an alloy it also counts how the atoms share the space.", "Our own script averages the atoms' charges, and gives any maximum of the density on a bond between two like atoms of a non-metal or metalloid to those atoms.", "Electrons between the atoms, as in an electride, count as an atom's unless the density has a maximum there.", "The remaining notes are on the crystal's structure and ground state.", "r²SCAN leaves the 4f electron of trivalent Ce at the Fermi level, which can make an insulator a metal. A partly filled 4f shell has several states in r²SCAN, and a calculation can end in one that is up to 0.1 eV per atom above the lowest.", "r²SCAN can give a metal moments that are too large, or that the real one lacks, and can choose the wrong order."], "caution": "The crystal's structure or ground state is in some doubt; see the notes after the results.", "structure": {"origin_choice": 2, "cell": {"a": 8.722}, "sites": [["Ce", "8a", 0.125, 0.125, 0.125], ["Mg", "16d", 0.5, 0.5, 0.5]], "relaxed_in": "r²SCAN", "starting_structure": "a calculated one from the Materials Project"}, "values": {"mean_charges_e": {"Ce": 0.75, "Mg": -0.38}, "mean_basin_volumes_Å3": {"Ce": 31.1, "Mg": 25.9}}, "ground_state": {"method": "r²SCAN", "program": "our DFT code", "energy_above_hull_meV_per_atom": 20, "magnetic_order": "antiferromagnetic", "kind_of_order_is_decided_in_this_method": false}, "notes_on_the_results": {"notes": ["The remaining notes are on the crystal's structure and ground state.", "The magnetic order is undecided, since the states that were compared may fill their orbitals differently.", "In its magnetic order, a distortion strains the crystal by up to 0.3% and shifts atoms by up to 0.01 Å, which is averaged out in the structure that is given."]}, "run_times": {"this_property": ["Our DFT code, r²SCAN single point with Bader charges (12 atoms, 280 k-points, spin-polarised): 80 s on 16 vCPUs (AMD EPYC)."]}}